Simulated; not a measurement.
{"formula": "Sc7Rh3", "space_group": "P6_3mc", "property": "relaxed structure and formation energy", "method": {"name": "r²SCAN", "program": "dft", "known_error": "On alloys and other crystals with few anions or none in our tests, it missed measured formation enthalpies by 0.05 eV per atom and volumes by 1.5% on average. Its competing phases and elements may have used any of our builds. Put on one zero, their energies agreed within 0.13 meV per atom in nine of ten, but about one magnetic run in fifty ended in another state."}, "notes": ["A learned potential took the relaxation's first steps, and DFT finished it. No distortion of lower symmetry was looked for, except any that an order of spins or orbitals brings, so the crystal may be unstable against one.", "The hull is built from a list of measured and predicted phases of these elements, in the same method. Most of those were relaxed by a learned potential and then loosely by DFT, which in a few left the potential's cell as it was.", "In our tests the cohesive energies of 22 transition metals missed by 0.4 eV per atom on average, and a compound carries its elements' errors in proportion.", "The states at the Fermi level are averaged over about 0.1 eV.", "A label such as Sc1 counts that element's sites, in the structure's order.", "The formation energy is relative to hcp Sc (ferromagnetic in r²SCAN, unlike the real metal; the moments lower that metal by about 40 meV per Sc atom) and fcc Rh.", "Our list of phases has no other structure of this formula, so none was compared."], "caution": "Some of these results are doubtful; see the notes after them.", "structure": {"cell": {"a": 9.134, "c": 5.741}, "sites": [["Sc", "2b", "1/3", "2/3", 0], ["Sc", "6c", 0.1252, 0.8748, 0.201], ["Sc", "6c", 0.4595, 0.5405, 0.4975], ["Rh", "6c", 0.1899, 0.8101, 0.7663]], "relaxed_in": "r²SCAN", "before_relaxation": {"source": "a guess, made by putting other elements into another crystal's structure, and relaxing or resizing it with learned potentials", "space_group": "P6_3mc", "cell": {"a": 9.196, "c": 5.675}, "sites": [["Sc", "2b", "1/3", "2/3", 0], ["Sc", "6c", 0.1287, 0.8713, 0.2203], ["Sc", "6c", 0.4599, 0.5401, 0.5041], ["Rh", "6c", 0.1883, 0.8117, 0.7637]]}}, "values": {"formation_energy_eV_per_atom": -0.635, "energy_above_hull_meV_per_atom": 34, "cohesive_energy_eV_per_atom": 5.09, "band_gap_eV": 0.0, "states_at_fermi_level_per_eV_per_atom": 0.63, "unenhanced_sommerfeld_coefficient_mJ_per_K2_per_mol_of_atoms": 1.48, "density_g_per_cm3": 4.99, "volume_Å3_per_atom": 20.74, "magnetic_order": "ferromagnetic", "kind_of_order_is_decided_in_this_method": true, "net_moment_μB_per_formula_unit": 0.3, "dimensions_of_bonding": 3, "is_polar": true, "nearest_neighbours_Å": {"Sc–Rh": 2.64}, "neighbours": {"Sc1": "3 Rh at 2.64 Å and 12 Sc at 3.28 to 3.51 Å", "Sc2": "4 Rh (2 at 2.67, 1 at 2.70 and 1 at 3.40 Å) and 11 Sc (2 at 3.34, 2 at 3.43 and 7 at 3.49 Å)", "Sc3": "4 Rh (2 at 2.64 and 2 at 3.20 Å, the nearest two 96° apart) and 11 Sc at 3.14 to 3.51 Å", "Rh": "9 Sc (6 at 2.64 to 2.70 and 3 at 3.20 to 3.40 Å)"}, "shortest_distances_of_other_pairs_Å": {"Rh–Rh": 3.93}, "lowest_mixture_of_other_formulas": [{"formula": "Sc11Rh4", "space_group": "Fm-3m", "share_of_atoms": 0.857, "formation_energy_eV_per_atom": -0.601, "structure_is_by_analogy": true}, {"formula": "ScRh", "space_group": "Pm-3m", "share_of_atoms": 0.143, "formation_energy_eV_per_atom": -1.075, "structure_is_from": "the Materials Project"}], "energy_above_that_mixture_meV_per_atom": 34}, "notes_on_the_results": {"notes": ["The relaxed crystal is itself among the listed phases, one built by analogy with a form of Y₇Rh₃.", "DFT often gives a metal weak moments that the real one lacks, so this one's may not be real."]}, "run_times": {"relaxation_and_ground_state": ["The learned potential PET-MAD, first guess at the structure, which DFT may not use (20 atoms): 10 s on 4 vCPUs (AMD EPYC).", "r²SCAN single point, 2 runs (20 atoms): 47 s (175 k-points, light settings) and 82 s (36 k-points, spin-polarised) on 4 vCPUs (Intel Xeon).", "r²SCAN single point, 10 runs (20 atoms): from 16 s (324 k-points) to 1.7 min (175 k-points, spin-polarised, light settings) on 16 vCPUs (AMD EPYC), summing to 6.3 min.", "r²SCAN relaxation, 2 runs (20 atoms, 112 k-points): 10 s (4 steps) and 58 s (spin-polarised, 6 steps) on 16 vCPUs (AMD EPYC).", "r²SCAN single point with band energies (20 atoms, 324 k-points, bands at 78 k-points, spin-polarised): 82 s on 16 vCPUs (AMD EPYC).", "Together these used 2.5 vCPU-hours."]}}